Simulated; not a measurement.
{"formula": "Ca3Al3SbSi2O14", "space_group": "P321", "property": "surface energy and band edges", "of": {"face": "(1 0 -1 0)", "termination": "O, with Ca at 0.72 Å beneath it as cut"}, "method": {"name": "r²SCAN on a slab, with HSE06 for the band edges that are marked so", "program": "dft", "known_error": "In our tests on ten faces, ionisation energies were on average 0.4 eV off in HSE06 and 0.8 in r²SCAN, and up to 1.1 and 1.7 too low (MgO), and seven faces' affinities 0.3 and 0.4 eV off on average, and up to 0.9 and 1.2; the surface energy is untested."}, "notes": ["The band edges are the crystal's own, and leave out the face's states in the gap.", "The cut isn't flat, but goes round some atoms.", "The cut breaks 15.2 Ca–O (2.41 to 2.85 Å) and 5.1 Al–O (1.77 Å) bonds per nm², for the two new faces together.", "The slab is bare and stoichiometric. A learned potential (PET-OMat) chose its cut and starting positions, from which r²SCAN relaxed it, with its middle held. A reconstruction may have been missed.", "The values leave out spin–orbit coupling.", "The remaining notes are on the crystal's structure and ground state.", "The gap in r²SCAN is typically 20 to 30% too narrow, by our tests."], "values": {"surface_energy_J_per_m2": 1.2, "ionisation_energy_eV": 8.01, "electron_affinity_eV": 3.12, "ionisation_energy_hse06_eV": 8.86, "electron_affinity_hse06_eV": 2.86, "gap_at_face_eV": 3.6, "filled_surface_states_above_valence_top_eV": 1.29, "tensile_surface_stress_averaged_over_directions_N_per_m": -1.6, "outer_atoms_move_out_from_slab_middle_A": {"O": -0.1}}, "structure": {"cell": {"a": 8.019, "c": 4.92}, "sites": [["Ca", "3e", 0.4254, 0, 0], ["Al", "3f", 0.7441, 0, 0.5], ["Sb", "1a", 0, 0, 0], ["Si", "2d", "1/3", "2/3", 0.4586], ["O", "2d", "1/3", "2/3", 0.7836], ["O", "6g", 0.0928, 0.227, 0.7608], ["O", "6g", 0.1562, 0.6849, 0.323]], "relaxed_in": "r²SCAN", "starting_structure": "a calculated one from the Materials Cloud three-dimensional crystals database, as copied in the data set Massive Atomic Diversity", "slab": {"atoms": 69, "thickness_A": 20.8, "surface_cell": {"a": 4.92, "b": 8.02, "gamma": 90.0}}}, "ground_state": {"method": "r²SCAN", "program": "dft", "energy_above_hull_meV_per_atom": 3, "magnetic_order": "none"}, "notes_on_the_results": {"notes": ["Relaxing forms new Al–O bonds of 1.91 Å in place of severed ones."]}, "run_times": {"this_property": ["The learned potential PET-OMat, first guess at the structure, which DFT may not use (23 atoms): 11 s on 4 vCPUs (Intel Xeon).", "The learned potential PET-OMat, screening and relaxations of candidate slabs, 5 runs (at most 128 atoms): from 95 s (1 face) to 9.8 min (13 faces) on 16 vCPUs, summing to 19 min.", "r²SCAN relaxation in a fixed cell (46 atoms, 8 k-points, cell with vacuum, 7 steps): 73 s on 4 vCPUs (Intel Xeon 6975P-C).", "r²SCAN relaxation in a fixed cell, 3 runs (cell with vacuum): from 50 s (69 atoms, 8 k-points, 7 steps) to 2.2 min (138 atoms, 4 k-points, 8 steps) on 16 vCPUs (AMD EPYC), summing to 4.6 min.", "r²SCAN single point, 10 runs: from 21 s (23 atoms, 72 k-points) to 4.9 min (23 atoms, 714 k-points) on 4 vCPUs, summing to 17 min.", "r²SCAN single point, 19 runs: from 38 s (69 atoms, 15 k-points, cell with vacuum) to 8.4 min (138 atoms, 36 k-points, cell with vacuum) on 16 vCPUs (AMD EPYC), summing to 72 min.", "r²SCAN single point with band energies, 2 runs (cell with vacuum): 1.9 min (69 atoms, 15 k-points, bands at 22 k-points) and 4.3 min (138 atoms, 9 k-points, bands at 14 k-points) on 16 vCPUs (AMD EPYC).", "r²SCAN single point with band energies, 2 runs (23 atoms, 36 k-points, bands at 1 k-point): 14 s each on 4 vCPUs (AMD EPYC).", "HSE06 single point with band energies (23 atoms, 36 k-points, bands at 3 k-points): 38 s on 16 vCPUs (Intel Xeon).", "HSE06 single point (46 atoms, 6 k-points, cell with vacuum): 10 min on 16 vCPUs (AMD EPYC).", "Together these used 31 vCPU-hours.", "These runs were for 8 cuts of its faces together."]}}